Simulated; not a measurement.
{"material": "amorphous SiO₂/largely crystalline HfO₂ with an oxide layer of 50% Ba and 50% In", "family": "dipole layers between amorphous silica and largely crystalline hafnia", "design": {"dopant": "In", "codopant": "Ba", "share": 50}, "added_cations_1e14_per_cm2": {"Ba": 3.63, "In": 3.63}, "method": "Learned potentials made this structure. NEP89 quenched the two films, and PET-MAD relaxed them, and then, with every mass set to 25 u, melted the middle of the stack at 5000 K, held it at 3200 K for 4.5 ps, cooled it to 1400 K in 9 ps and then to 100 K, and relaxed it. r²SCAN at 500 eV (PAW, Γ point, dipole correction) then relaxed it for up to 12 steps, towards 0.12 eV/Å. Atoms tagged 0 stayed where the potentials put them, and those tagged 2 moved as one body. The undoped stacks' and crystalline oxides' values were calculated beforehand in the DFT code, with the same PAW files. A threshold shift is the vacuum step of a blank, which is the same stack with a layer of HfO₂, less this stack's.", "check_against_measurements": "This method missed its check: for six elements, differences between mean shifts were 0.32 V off, where 0.25 was allowed and predicting no change gives 0.44. That supports a large change's direction, and not its size. The other quantities are unchecked. No measured shift was compared for Ba. No measured shift was compared for In.", "limits": "There is no silicon channel, gate metal or fixed charge, and the layer was put at the interface by hand. The potentials have no explicit long-range electrostatics. PET-MAD's energies favour large dipoles more than r²SCAN's do, so it probably exaggerates differences between layers. The slab's free faces can set its gap. The melt's height is fixed by an assumed volume for each oxide, which the added thickness mostly repeats.", "note": "This is one small glass. Its step scatters from glass to glass by 0.6 to 1.2 V, depending on the layer, so only the mean of many is a prediction. A state's shares are as the DFT code divides it among the atoms, and another division would give other shares.", "zero_of_the_shifts": "The blank only adds HfO₂ to HfO₂, which should shift nothing, yet its vacuum step lies 0.26 ± 0.05 V from that of the stack with no layer, for an unknown cause. So the zero of these shifts is unsure by about that much, and those from the blank were mostly more negative than the measured ones.", "threshold_shift_of_all_cells_V": {"mean": -0.942, "standard_error": 0.076, "cells": 127, "mean_from_the_stack_with_no_layer": -0.672}, "r2SCAN": {"vacuum_step_hafnia_less_silica_eV": 0.204, "slab_gap_eV": 3.344, "highest_filled_state_shares": {"Si": 0.0, "O": 0.94, "Hf": 0.05, "Ba": 0.0, "In": 0.0}, "lowest_empty_state_shares": {"Si": 0.09, "O": 0.63, "Hf": 0.05, "Ba": 0.04, "In": 0.19}, "threshold_shift_V": -2.057, "largest_force_left_eV_per_angstrom": 0.105, "dopants": {"Ba": {"effective_coordination_number": 5.15, "oxygen_bond_angstrom": 2.688, "share_of_its_oxygens_on_Si": 0.52, "share_of_its_oxygens_on_Hf": 0.43}, "In": {"effective_coordination_number": 4.67, "oxygen_bond_angstrom": 2.105, "share_of_its_oxygens_on_Si": 0.29, "share_of_its_oxygens_on_Hf": 0.59}}, "Si_O_Si_bridges": 44, "oxygens_on_one_Si": 8, "O_O_bonds": 0}, "structure_from_the_learned_potentials": {"cell_angstrom": [10.5, 10.5, 29.0], "elements": "Si Si Si O O O O O Si O O O O O O O O O Si O Si O O O Si O O O O O Si O Si O O Si Si O Si Si Si O O O Si O O O Si O O Si O Si Si O O O O O O O O Si O O O Si Si O Si Si Hf O O Hf Hf O Hf O O O O O O Hf O Hf O Hf Hf O O Hf Hf O O O O Hf O O Hf O O O O Hf Hf Hf O Hf O O O O O Hf O O O O O Hf O Hf Hf O Hf O O O Hf O Hf O O O O O Hf O O O Ba O O O O O O O In Ba In O In O In Ba O Ba", "tags": "101000110010010110110100101010110101100011110110011011010001100101011000122122212221121222221212122211121121112211112121112121221111222221211121111111111111111111", "positions_angstrom": [[5.05, 9.507, 10.458], [5.356, 6.507, 5.709], [5.565, 1.536, 8.964], [4.18, 5.397, 5.548], [1.628, 4.806, 5.476], [1.114, 8.47, 7.643], [4.859, 2.456, 10.055], [5.028, 3.624, 12.304], [8.049, 5.33, 5.92], [6.78, 2.412, 8.373], [8.972, 1.474, 12.923], [6.089, 2.103, 5.856], [2.906, 4.525, 7.772], [1.703, 10.298, 12.283], [0.042, 10.028, 5.844], [8.201, 3.444, 11.39], [3.741, 5.702, 13.0], [6.75, 5.894, 5.115], [3.033, 5.576, 9.036], [5.521, 9.352, 11.979], [1.043, 8.726, 6.05], [5.42, 8.115, 9.665], [2.514, 9.02, 5.491], [9.442, 9.755, 8.177], [0.331, 1.766, 9.418], [4.476, 9.098, 7.395], [1.013, 0.271, 15.26], [7.927, 3.803, 6.429], [9.957, 9.043, 12.598], [8.487, 1.21, 6.626], [8.907, 4.884, 11.213], [1.685, 1.212, 10.138], [0.017, 8.71, 8.8], [8.165, 5.857, 12.201], [3.513, 2.834, 5.835], [2.682, 0.495, 11.193], [8.369, 1.86, 11.488], [0.571, 7.324, 5.39], [4.574, 1.642, 6.208], [4.758, 7.742, 8.229], [5.183, 2.178, 11.604], [9.395, 1.367, 10.25], [5.958, 0.103, 9.637], [6.765, 7.977, 13.727], [0.358, 5.767, 5.829], [0.529, 3.345, 9.592], [0.622, 9.122, 10.224], [5.62, 6.753, 7.291], [9.351, 6.058, 8.355], [1.612, 5.633, 9.808], [8.839, 5.144, 9.584], [4.083, 9.208, 5.814], [4.115, 5.245, 10.242], [1.157, 4.359, 10.7], [9.804, 0.37, 7.048], [9.599, 7.439, 9.142], [4.896, 7.964, 5.089], [0.142, 5.61, 7.45], [4.504, 1.344, 7.813], [6.705, 1.539, 11.728], [2.431, 3.821, 11.552], [0.369, 1.413, 7.752], [4.37, 0.25, 5.39], [3.828, 4.695, 11.801], [9.456, 5.36, 5.094], [3.492, 9.878, 10.32], [3.315, 7.041, 8.395], [0.893, 8.896, 11.839], [5.528, 8.979, 13.667], [8.207, 6.273, 7.241], [3.06, 4.377, 6.148], [7.349, 2.369, 6.837], [1.206, 5.314, 19.82], [9.878, 5.253, 23.854], [6.381, 8.06, 23.91], [6.22, 7.938, 18.45], [1.131, 9.211, 23.479], [9.88, 0.002, 23.856], [8.129, 3.96, 23.483], [4.175, 8.823, 18.832], [1.13, 7.741, 22.088], [1.128, 5.216, 21.896], [2.878, 5.253, 23.85], [7.775, 6.638, 18.163], [6.469, 2.03, 16.163], [2.88, 1.377, 22.38], [4.686, 6.439, 18.153], [8.132, 9.21, 23.483], [6.376, 2.81, 23.911], [6.379, 1.374, 22.385], [1.129, 3.961, 23.478], [8.127, 2.489, 22.097], [0.669, 3.65, 18.981], [2.88, 6.627, 22.38], [8.081, 5.436, 19.666], [4.638, 10.466, 21.898], [5.93, 10.357, 14.513], [2.88, 8.063, 23.906], [4.635, 5.217, 21.898], [4.63, 3.96, 23.48], [0.904, 1.319, 17.837], [5.257, 4.045, 18.341], [0.191, 10.127, 17.109], [8.13, 7.74, 22.094], [2.943, 3.97, 19.926], [6.666, 9.157, 19.916], [8.129, 5.213, 21.9], [7.067, 10.471, 16.227], [4.485, 5.025, 16.619], [6.297, 2.249, 18.152], [4.632, 7.741, 22.092], [9.877, 1.374, 22.383], [0.773, 6.314, 14.911], [9.887, 6.127, 20.222], [6.666, 8.522, 16.623], [6.034, 5.08, 15.548], [8.129, 10.464, 21.9], [8.311, 0.01, 19.704], [6.379, 5.251, 23.857], [9.624, 1.365, 20.246], [9.51, 9.41, 18.566], [2.919, 6.546, 20.124], [1.128, 10.466, 21.896], [2.416, 2.374, 18.768], [9.883, 8.062, 23.906], [4.716, 0.082, 19.658], [4.633, 9.211, 23.481], [1.127, 2.49, 22.089], [2.831, 7.536, 17.9], [1.297, 6.238, 18.036], [6.363, 1.332, 20.127], [6.3, 6.252, 20.26], [6.381, 6.624, 22.384], [4.63, 2.491, 22.091], [9.879, 6.625, 22.382], [6.38, 0.001, 23.859], [2.881, 0.003, 23.849], [4.198, 1.645, 18.171], [2.878, 2.813, 23.904], [9.71, 3.834, 16.368], [4.517, 5.212, 19.838], [2.961, 1.086, 20.231], [9.88, 2.812, 23.908], [5.924, 0.087, 17.878], [3.486, 0.413, 15.601], [1.718, 7.626, 12.217], [3.311, 6.636, 16.124], [8.184, 1.122, 17.887], [7.851, 3.639, 18.895], [3.881, 1.255, 12.055], [4.009, 8.658, 14.128], [9.003, 9.994, 15.705], [9.603, 2.644, 18.139], [7.503, 3.533, 14.325], [10.06, 0.098, 13.937], [10.461, 4.753, 11.686], [2.553, 7.034, 14.037], [1.861, 9.082, 17.205], [1.003, 4.86, 16.314], [8.301, 6.908, 15.468], [2.797, 3.756, 16.814], [7.859, 8.101, 11.396]]}, "structure_after_r2SCAN": {"cell_angstrom": [10.5, 10.5, 29.0], "elements": "Si Si Si O O O O O Si O O O O O O O O O Si O Si O O O Si O O O O O Si O Si O O Si Si O Si Si Si O O O Si O O O Si O O Si O Si Si O O O O O O O O Si O O O Si Si O Si Si Hf O O Hf Hf O Hf O O O O O O Hf O Hf O Hf Hf O O Hf Hf O O O O Hf O O Hf O O O O Hf Hf Hf O Hf O O O O O Hf O O O O O Hf O Hf Hf O Hf O O O Hf O Hf O O O O O Hf O O O Ba O O O O O O O In Ba In O In O In Ba O Ba", "tags": "101000110010010110110100101010110101100011110110011011010001100101011000122122212221121222221212122211121121112211112121112121221111222221211121111111111111111111", "positions_angstrom": [[5.085, 9.544, 10.382], [5.356, 6.507, 5.709], [5.572, 1.534, 8.954], [4.18, 5.397, 5.548], [1.628, 4.806, 5.476], [1.114, 8.47, 7.643], [4.813, 2.417, 10.036], [5.047, 3.656, 12.257], [8.049, 5.33, 5.92], [6.78, 2.412, 8.373], [8.988, 1.477, 12.82], [6.089, 2.103, 5.856], [2.906, 4.525, 7.772], [1.74, 10.325, 12.239], [0.042, 10.028, 5.844], [8.204, 3.517, 11.406], [3.868, 5.789, 12.952], [6.75, 5.894, 5.115], [3.035, 5.578, 9.031], [5.605, 9.493, 11.875], [1.043, 8.726, 6.05], [5.421, 8.114, 9.654], [2.514, 9.02, 5.491], [9.442, 9.755, 8.177], [0.35, 1.806, 9.402], [4.476, 9.098, 7.395], [1.12, 0.81, 15.076], [7.927, 3.803, 6.429], [10.109, 8.98, 12.642], [8.487, 1.21, 6.626], [8.914, 4.944, 11.17], [1.7, 1.247, 10.13], [0.017, 8.71, 8.8], [8.219, 5.998, 12.097], [3.513, 2.834, 5.835], [2.726, 0.548, 11.167], [8.363, 1.927, 11.425], [0.571, 7.324, 5.39], [4.574, 1.642, 6.208], [4.758, 7.742, 8.229], [5.202, 2.212, 11.586], [9.387, 1.445, 10.176], [6.014, 0.083, 9.523], [6.878, 8.212, 13.614], [0.358, 5.767, 5.829], [0.582, 3.377, 9.586], [0.591, 9.186, 10.203], [5.62, 6.753, 7.291], [9.351, 6.058, 8.355], [1.617, 5.661, 9.8], [8.859, 5.099, 9.535], [4.083, 9.208, 5.814], [4.136, 5.239, 10.201], [1.176, 4.397, 10.709], [9.804, 0.37, 7.048], [9.615, 7.43, 9.148], [4.896, 7.964, 5.089], [0.142, 5.61, 7.45], [4.504, 1.344, 7.813], [6.722, 1.579, 11.586], [2.446, 3.901, 11.587], [0.369, 1.413, 7.752], [4.37, 0.25, 5.39], [3.874, 4.748, 11.782], [9.456, 5.36, 5.094], [3.536, 9.959, 10.264], [3.315, 7.041, 8.395], [0.982, 8.894, 11.778], [5.641, 9.214, 13.566], [8.207, 6.273, 7.241], [3.06, 4.377, 6.148], [7.349, 2.369, 6.837], [1.468, 5.743, 19.506], [10.128, 5.739, 23.532], [6.632, 8.546, 23.587], [6.448, 8.314, 18.227], [1.382, 9.697, 23.156], [10.13, 0.489, 23.533], [8.379, 4.446, 23.161], [4.419, 9.256, 18.48], [1.38, 8.227, 21.766], [1.378, 5.703, 21.574], [3.129, 5.739, 23.527], [8.052, 7.069, 17.89], [6.669, 2.33, 15.847], [3.13, 1.863, 22.057], [4.955, 6.822, 17.839], [8.382, 9.696, 23.16], [6.627, 3.296, 23.588], [6.629, 1.86, 22.063], [1.379, 4.447, 23.155], [8.378, 2.976, 21.774], [0.987, 4.114, 18.55], [3.131, 7.113, 22.057], [8.336, 5.848, 19.37], [4.888, 10.952, 21.575], [6.054, 10.626, 14.314], [3.131, 8.549, 23.583], [4.885, 5.703, 21.576], [4.88, 4.447, 23.158], [1.226, 1.665, 17.648], [5.478, 4.406, 18.064], [0.413, 10.514, 16.909], [8.381, 8.226, 21.771], [3.186, 4.405, 19.632], [6.859, 9.566, 19.697], [8.379, 5.7, 21.577], [7.298, 10.785, 15.967], [4.787, 5.371, 16.32], [6.566, 2.643, 17.828], [4.882, 8.227, 21.769], [10.128, 1.861, 22.06], [0.95, 6.572, 14.691], [10.14, 6.535, 19.891], [6.817, 8.87, 16.378], [6.393, 5.384, 15.35], [8.379, 10.951, 21.578], [8.484, 0.433, 19.409], [6.629, 5.737, 23.534], [9.817, 1.838, 19.905], [9.73, 9.808, 18.373], [3.175, 6.989, 19.785], [1.378, 10.952, 21.573], [2.737, 2.806, 18.434], [10.133, 8.548, 23.584], [4.974, 0.485, 19.372], [4.884, 9.697, 23.158], [1.378, 2.976, 21.766], [3.09, 7.923, 17.583], [1.552, 6.647, 17.715], [6.61, 1.79, 19.818], [6.546, 6.697, 19.935], [6.631, 7.11, 22.061], [4.88, 2.978, 21.768], [10.129, 7.112, 22.059], [6.63, 0.487, 23.536], [3.131, 0.49, 23.526], [4.481, 1.969, 17.819], [3.128, 3.299, 23.581], [9.959, 4.129, 16.128], [4.758, 5.631, 19.535], [3.258, 1.559, 19.926], [10.13, 3.298, 23.585], [6.305, 0.47, 17.682], [3.641, 0.87, 15.34], [1.937, 7.678, 11.979], [3.566, 6.946, 15.851], [8.48, 1.52, 17.533], [8.094, 4.064, 18.571], [3.892, 1.304, 12.074], [4.108, 8.934, 13.98], [9.22, 10.164, 15.522], [9.884, 3.003, 17.972], [8.056, 3.843, 14.328], [10.275, 0.221, 13.762], [10.459, 4.774, 11.674], [2.743, 7.267, 13.869], [2.046, 9.427, 16.869], [1.255, 5.141, 16.105], [8.598, 7.29, 15.297], [3.091, 4.076, 16.504], [7.941, 8.277, 11.349]]}, "run_times": ["melt and quench of 2 cells with the learned potential PET-MAD, 64 runs (162 atoms): 2,210 to 11,181 s each on 4 vCPUs (AMD EPYC, Intel Xeon).", "r²SCAN relaxation, 127 runs (162 atoms): 112 to 1,257 s each on 16 vCPUs (AMD EPYC, Intel Xeon).", "HSE06 single point, 4 runs (162 atoms): 539 to 985 s each on 16 vCPUs (AMD EPYC, Intel Xeon)."]}